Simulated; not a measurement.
{"formula": "Ca3Sc2Ge3O12", "space_group": "Ia-3d", "property": "infrared spectrum", "method": {"name": "r²SCAN, from the harmonic vibrations at Γ and the Born charges", "program": "dft", "known_error": "In our tests of r²SCAN on 200 measured infrared and Raman lines of 41 crystals, half of the frequencies were within 1.6% and nine in ten within 7%, soft ones worst, but no intensity was compared with a measurement."}, "notes": ["By symmetry, the optical modes are 3A1g + 8Eg + 14T2g, seen in Raman spectra alone; 17T1u, seen in infrared spectra alone; and 5A1u + 5A2g + 5A2u + 10Eu + 14T1g + 16T2u, seen in neither.", "Only a few kinds of bond are examined in naming a mode's motion, so it may also stretch others.", "The lines are at their harmonic, transverse frequencies. Stability away from Γ wasn't calculated. Intensities are areas, averaged over directions and for a mole of the formula as it's written. A relative one has the largest as 100, and is null where symmetry forbids the line. Only the main shares of the kinetic energy are given.", "The remaining notes are on the crystal's structure and ground state.", "The gap in r²SCAN is typically 20 to 30% too narrow, by our tests."], "caution": "Some of these results are doubtful; see the notes after them.", "structure": {"cell": {"a": 12.511}, "sites": [["Ca", "24c", 0.125, 0, 0.25], ["Sc", "16a", 0, 0, 0], ["Ge", "24d", 0.375, 0, 0.25], ["O", "96h", 0.0349, 0.0528, 0.6552]], "relaxed_in": "r²SCAN", "starting_structure": "a measured one from the Crystallography Open Database"}, "values": {"infrared_active_lines": 17, "strongest_line_cm-1": 683, "its_intensity_km_per_mol": 2849, "total_intensity_km_per_mol": 15370, "highest_polar_longitudinal_frequency_cm-1": 806, "lines": [{"frequency_cm-1": 105, "symmetry": "T1u", "relative_intensity": 2, "raman_active": false, "kinetic_energy": "Ge 43%, O 23%, Sc 22%", "motion": "shifts GeO₄ groups"}, {"frequency_cm-1": 120, "symmetry": "T2u", "relative_intensity": null, "raman_active": false, "kinetic_energy": "Ge 31%, Ca 27%, Sc 25%"}, {"frequency_cm-1": 122, "symmetry": "T1u", "relative_intensity": 0, "raman_active": false, "kinetic_energy": "Ca 50%, O 26%"}, {"frequency_cm-1": 139, "symmetry": "Eg", "relative_intensity": null, "raman_active": true, "kinetic_energy": "Ge 47%, O 26%, Ca 26%", "motion": "shifts GeO₄ groups"}, {"frequency_cm-1": 141, "symmetry": "A2u", "relative_intensity": null, "raman_active": false, "kinetic_energy": "O 56%, Sc 29%, Ca 15%"}, {"frequency_cm-1": 145, "symmetry": "T2u", "relative_intensity": null, "raman_active": false, "kinetic_energy": "Ca 35%, Sc 26%, Ge 25%"}, {"frequency_cm-1": 148, "symmetry": "Eu", "relative_intensity": null, "raman_active": false, "kinetic_energy": "Ge 48%, O 29%, Sc 21%", "motion": "shifts GeO₄ groups"}, {"frequency_cm-1": 149, "symmetry": "A2g", "relative_intensity": null, "raman_active": false, "kinetic_energy": "Ge 41%, Ca 30%, O 28%", "motion": "shifts GeO₄ groups"}, {"frequency_cm-1": 149, "symmetry": "T2g", "relative_intensity": null, "raman_active": true, "kinetic_energy": "Ca 45%, Ge 35%, O 20%"}, {"frequency_cm-1": 151, "symmetry": "T1u", "relative_intensity": 0, "raman_active": false, "kinetic_energy": "Ge 49%, O 30%, Ca 17%", "motion": "shifts GeO₄ groups"}, {"frequency_cm-1": 153, "symmetry": "T2u", "relative_intensity": null, "raman_active": false, "kinetic_energy": "Ge 43%, Ca 34%, O 15%"}, {"frequency_cm-1": 153, "symmetry": "T1g", "relative_intensity": null, "raman_active": false, "kinetic_energy": "Ca 49%, Ge 36%, O 16%"}, {"frequency_cm-1": 161, "symmetry": "T1g", "relative_intensity": null, "raman_active": false, "kinetic_energy": "Ca 63%, O 20%, Ge 17%"}, {"frequency_cm-1": 169, "symmetry": "T2g", "relative_intensity": null, "raman_active": true, "kinetic_energy": "Ge 45%, O 40%, Ca 15%", "motion": "shifts GeO₄ groups"}, {"frequency_cm-1": 172, "symmetry": "T1u", "relative_intensity": 9, "raman_active": false, "kinetic_energy": "Ca 71%, Ge 20%"}, {"frequency_cm-1": 175, "symmetry": "T2g", "relative_intensity": null, "raman_active": true, "kinetic_energy": "Ge 38%, Ca 38%, O 24%"}, {"frequency_cm-1": 180, "symmetry": "T1g", "relative_intensity": null, "raman_active": false, "kinetic_energy": "Ca 51%, Ge 33%, O 16%"}, {"frequency_cm-1": 191, "symmetry": "T2u", "relative_intensity": null, "raman_active": false, "kinetic_energy": "Ca 40%, Ge 31%, O 15%"}, {"frequency_cm-1": 194, "symmetry": "T1g", "relative_intensity": null, "raman_active": false, "kinetic_energy": "Ge 51%, O 27%, Ca 22%", "motion": "shifts GeO₄ groups"}, {"frequency_cm-1": 218, "symmetry": "T2g", "relative_intensity": null, "raman_active": true, "kinetic_energy": "Ge 38%, Ca 37%, O 25%", "motion": "shifts GeO₄ groups"}, {"frequency_cm-1": 218, "symmetry": "T1u", "relative_intensity": 0, "raman_active": false, "kinetic_energy": "Ca 35%, Sc 32%, O 21%"}, {"frequency_cm-1": 222, "symmetry": "A1u", "relative_intensity": null, "raman_active": false, "kinetic_energy": "Ge 73%, O 25%", "motion": "shifts GeO₄ groups"}, {"frequency_cm-1": 222, "symmetry": "Eu", "relative_intensity": null, "raman_active": false, "kinetic_energy": "Ca 45%, Sc 38%"}, {"frequency_cm-1": 226, "symmetry": "T2g", "relative_intensity": null, "raman_active": true, "kinetic_energy": "Ca 48%, Ge 40%"}, {"frequency_cm-1": 228, "symmetry": "T2u", "relative_intensity": null, "raman_active": false, "kinetic_energy": "O 66%, Sc 18%", "motion": "turns GeO₄ groups"}, {"frequency_cm-1": 236, "symmetry": "A1u", "relative_intensity": null, "raman_active": false, "kinetic_energy": "Sc 70%, O 30%"}, {"frequency_cm-1": 249, "symmetry": "T2u", "relative_intensity": null, "raman_active": false, "kinetic_energy": "O 49%, Sc 46%"}, {"frequency_cm-1": 250, "symmetry": "A2u", "relative_intensity": null, "raman_active": false, "kinetic_energy": "Ca 65%, O 34%"}, {"frequency_cm-1": 253, "symmetry": "Eu", "relative_intensity": null, "raman_active": false, "kinetic_energy": "O 46%, Sc 38%"}, {"frequency_cm-1": 256, "symmetry": "T1u", "relative_intensity": 5, "raman_active": false, "kinetic_energy": "Ca 36%, O 35%, Sc 26%"}, {"frequency_cm-1": 262, "symmetry": "T1g", "relative_intensity": null, "raman_active": false, "kinetic_energy": "Ca 65%, O 31%"}, {"frequency_cm-1": 268, "symmetry": "T2g", "relative_intensity": null, "raman_active": true, "kinetic_energy": "O 80%"}, {"frequency_cm-1": 270, "symmetry": "T1g", "relative_intensity": null, "raman_active": false, "kinetic_energy": "O 69%, Ca 25%", "motion": "turns GeO₄ groups"}, {"frequency_cm-1": 272, "symmetry": "T1u", "relative_intensity": 31, "raman_active": false, "kinetic_energy": "O 82%"}, {"frequency_cm-1": 274, "symmetry": "T2u", "relative_intensity": null, "raman_active": false, "kinetic_energy": "O 47%, Ca 28%, Sc 17%"}, {"frequency_cm-1": 280, "symmetry": "T1u", "relative_intensity": 75, "raman_active": false, "kinetic_energy": "O 59%, Sc 31%"}, {"frequency_cm-1": 286, "symmetry": "A2g", "relative_intensity": null, "raman_active": false, "kinetic_energy": "Ca 65%, O 25%"}, {"frequency_cm-1": 290, "symmetry": "T1g", "relative_intensity": null, "raman_active": false, "kinetic_energy": "O 87%", "motion": "turns GeO₄ groups"}, {"frequency_cm-1": 291, "symmetry": "Eg", "relative_intensity": null, "raman_active": true, "kinetic_energy": "Ca 61%, O 29%"}, {"frequency_cm-1": 298, "symmetry": "T1u", "relative_intensity": 0, "raman_active": false, "kinetic_energy": "O 40%, Sc 39%"}, {"frequency_cm-1": 300, "symmetry": "Eu", "relative_intensity": null, "raman_active": false, "kinetic_energy": "O 38%, Ca 32%, Sc 27%"}, {"frequency_cm-1": 301, "symmetry": "Eg", "relative_intensity": null, "raman_active": true, "kinetic_energy": "O 94%", "motion": "turns GeO₄ groups"}, {"frequency_cm-1": 313, "symmetry": "T2u", "relative_intensity": null, "raman_active": false, "kinetic_energy": "O 78%"}, {"frequency_cm-1": 316, "symmetry": "T1g", "relative_intensity": null, "raman_active": false, "kinetic_energy": "O 90%", "motion": "turns GeO₄ groups"}, {"frequency_cm-1": 318, "symmetry": "Eu", "relative_intensity": null, "raman_active": false, "kinetic_energy": "O 78%, Sc 18%", "motion": "bends GeO₄ groups"}, {"frequency_cm-1": 326, "symmetry": "T1u", "relative_intensity": 71, "raman_active": false, "kinetic_energy": "Sc 37%, Ca 30%, O 27%"}, {"frequency_cm-1": 330, "symmetry": "Eg", "relative_intensity": null, "raman_active": true, "kinetic_energy": "O 94%", "motion": "bends GeO₄ groups"}, {"frequency_cm-1": 333, "symmetry": "T2g", "relative_intensity": null, "raman_active": true, "kinetic_energy": "O 94%", "motion": "turns GeO₄ groups"}, {"frequency_cm-1": 337, "symmetry": "A1g", "relative_intensity": null, "raman_active": true, "kinetic_energy": "O 100%", "motion": "turns GeO₄ groups"}, {"frequency_cm-1": 340, "symmetry": "T2u", "relative_intensity": null, "raman_active": false, "kinetic_energy": "O 55%, Sc 40%"}, {"frequency_cm-1": 342, "symmetry": "A2u", "relative_intensity": null, "raman_active": false, "kinetic_energy": "O 69%, Ca 17%", "motion": "bends GeO₄ groups"}, {"frequency_cm-1": 348, "symmetry": "A2g", "relative_intensity": null, "raman_active": false, "kinetic_energy": "O 77%, Ge 18%", "motion": "bends GeO₄ groups"}, {"frequency_cm-1": 365, "symmetry": "T1u", "relative_intensity": 74, "raman_active": false, "kinetic_energy": "O 89%", "motion": "bends GeO₄ groups"}, {"frequency_cm-1": 374, "symmetry": "A1u", "relative_intensity": null, "raman_active": false, "kinetic_energy": "O 91%", "motion": "bends GeO₄ groups"}, {"frequency_cm-1": 376, "symmetry": "T2g", "relative_intensity": null, "raman_active": true, "kinetic_energy": "O 78%, Ge 22%", "motion": "bends GeO₄ groups"}, {"frequency_cm-1": 376, "symmetry": "T2u", "relative_intensity": null, "raman_active": false, "kinetic_energy": "Sc 50%, O 43%", "motion": "stretches Sc–O"}, {"frequency_cm-1": 377, "symmetry": "A2u", "relative_intensity": null, "raman_active": false, "kinetic_energy": "Sc 55%, O 43%", "motion": "stretches Sc–O"}, {"frequency_cm-1": 378, "symmetry": "T1g", "relative_intensity": null, "raman_active": false, "kinetic_energy": "O 89%"}, {"frequency_cm-1": 387, "symmetry": "Eu", "relative_intensity": null, "raman_active": false, "kinetic_energy": "O 60%, Sc 30%", "motion": "stretches Sc–O"}, {"frequency_cm-1": 390, "symmetry": "T1u", "relative_intensity": 13, "raman_active": false, "kinetic_energy": "O 59%, Sc 29%", "motion": "stretches Sc–O"}, {"frequency_cm-1": 397, "symmetry": "T1g", "relative_intensity": null, "raman_active": false, "kinetic_energy": "O 96%", "motion": "bends GeO₄ groups"}, {"frequency_cm-1": 402, "symmetry": "T2g", "relative_intensity": null, "raman_active": true, "kinetic_energy": "O 93%", "motion": "bends GeO₄ groups"}, {"frequency_cm-1": 414, "symmetry": "T2u", "relative_intensity": null, "raman_active": false, "kinetic_energy": "O 92%", "motion": "bends GeO₄ groups"}, {"frequency_cm-1": 422, "symmetry": "T1u", "relative_intensity": 34, "raman_active": false, "kinetic_energy": "O 52%, Sc 32%", "motion": "bends GeO₄ groups"}, {"frequency_cm-1": 426, "symmetry": "Eg", "relative_intensity": null, "raman_active": true, "kinetic_energy": "O 89%", "motion": "bends GeO₄ groups"}, {"frequency_cm-1": 434, "symmetry": "A2g", "relative_intensity": null, "raman_active": false, "kinetic_energy": "O 84%, Ge 16%", "motion": "bends GeO₄ groups"}, {"frequency_cm-1": 435, "symmetry": "Eu", "relative_intensity": null, "raman_active": false, "kinetic_energy": "O 92%", "motion": "bends GeO₄ groups"}, {"frequency_cm-1": 467, "symmetry": "Eg", "relative_intensity": null, "raman_active": true, "kinetic_energy": "O 85%", "motion": "bends GeO₄ groups"}, {"frequency_cm-1": 473, "symmetry": "T1g", "relative_intensity": null, "raman_active": false, "kinetic_energy": "O 88%", "motion": "bends GeO₄ groups"}, {"frequency_cm-1": 473, "symmetry": "A1g", "relative_intensity": null, "raman_active": true, "kinetic_energy": "O 100%"}, {"frequency_cm-1": 478, "symmetry": "T2u", "relative_intensity": null, "raman_active": false, "kinetic_energy": "O 72%, Sc 17%", "motion": "bends GeO₄ groups"}, {"frequency_cm-1": 479, "symmetry": "T2g", "relative_intensity": null, "raman_active": true, "kinetic_energy": "O 94%", "motion": "bends GeO₄ groups"}, {"frequency_cm-1": 481, "symmetry": "T1u", "relative_intensity": 1, "raman_active": false, "kinetic_energy": "O 66%, Ge 18%", "motion": "bends GeO₄ groups"}, {"frequency_cm-1": 493, "symmetry": "T2u", "relative_intensity": null, "raman_active": false, "kinetic_energy": "O 74%, Sc 21%", "motion": "bends GeO₄ groups"}, {"frequency_cm-1": 493, "symmetry": "Eu", "relative_intensity": null, "raman_active": false, "kinetic_energy": "O 64%, Sc 18%", "motion": "bends GeO₄ groups"}, {"frequency_cm-1": 502, "symmetry": "T2g", "relative_intensity": null, "raman_active": true, "kinetic_energy": "O 86%", "motion": "bends GeO₄ groups"}, {"frequency_cm-1": 547, "symmetry": "A1u", "relative_intensity": null, "raman_active": false, "kinetic_energy": "O 73%, Sc 19%", "motion": "bends GeO₄ groups"}, {"frequency_cm-1": 660, "symmetry": "T1u", "relative_intensity": 96, "raman_active": false, "kinetic_energy": "O 84%, Ge 16%", "motion": "stretches Ge–O antisymmetrically"}, {"frequency_cm-1": 669, "symmetry": "T2u", "relative_intensity": null, "raman_active": false, "kinetic_energy": "O 83%, Ge 17%", "motion": "stretches Ge–O antisymmetrically"}, {"frequency_cm-1": 678, "symmetry": "T1g", "relative_intensity": null, "raman_active": false, "kinetic_energy": "O 85%", "motion": "stretches Ge–O antisymmetrically"}, {"frequency_cm-1": 683, "symmetry": "T1u", "relative_intensity": 100, "raman_active": false, "kinetic_energy": "O 85%, Ge 15%", "motion": "stretches Ge–O antisymmetrically"}, {"frequency_cm-1": 685, "symmetry": "T2g", "relative_intensity": null, "raman_active": true, "kinetic_energy": "O 85%", "motion": "stretches Ge–O antisymmetrically"}, {"frequency_cm-1": 706, "symmetry": "T2g", "relative_intensity": null, "raman_active": true, "kinetic_energy": "O 84%, Ge 16%", "motion": "stretches Ge–O antisymmetrically"}, {"frequency_cm-1": 707, "symmetry": "Eu", "relative_intensity": null, "raman_active": false, "kinetic_energy": "O 82%, Ge 18%", "motion": "stretches Ge–O antisymmetrically"}, {"frequency_cm-1": 708, "symmetry": "T2u", "relative_intensity": null, "raman_active": false, "kinetic_energy": "O 84%", "motion": "stretches Ge–O antisymmetrically"}, {"frequency_cm-1": 727, "symmetry": "T1u", "relative_intensity": 27, "raman_active": false, "kinetic_energy": "O 83%, Ge 16%", "motion": "stretches Ge–O antisymmetrically"}, {"frequency_cm-1": 728, "symmetry": "Eg", "relative_intensity": null, "raman_active": true, "kinetic_energy": "O 83%, Ge 17%", "motion": "stretches Ge–O antisymmetrically"}, {"frequency_cm-1": 758, "symmetry": "T1g", "relative_intensity": null, "raman_active": false, "kinetic_energy": "O 90%", "motion": "stretches Ge–O"}, {"frequency_cm-1": 768, "symmetry": "Eg", "relative_intensity": null, "raman_active": true, "kinetic_energy": "O 100%", "motion": "stretches Ge–O symmetrically"}, {"frequency_cm-1": 772, "symmetry": "A1u", "relative_intensity": null, "raman_active": false, "kinetic_energy": "O 81%, Ge 19%", "motion": "stretches Ge–O antisymmetrically"}, {"frequency_cm-1": 774, "symmetry": "A2u", "relative_intensity": null, "raman_active": false, "kinetic_energy": "O 98%", "motion": "stretches Ge–O symmetrically"}, {"frequency_cm-1": 784, "symmetry": "T2u", "relative_intensity": null, "raman_active": false, "kinetic_energy": "O 96%", "motion": "stretches Ge–O symmetrically"}, {"frequency_cm-1": 788, "symmetry": "Eu", "relative_intensity": null, "raman_active": false, "kinetic_energy": "O 95%", "motion": "stretches Ge–O symmetrically"}, {"frequency_cm-1": 789, "symmetry": "T1g", "relative_intensity": null, "raman_active": false, "kinetic_energy": "O 96%", "motion": "stretches Ge–O"}, {"frequency_cm-1": 801, "symmetry": "A1g", "relative_intensity": null, "raman_active": true, "kinetic_energy": "O 100%", "motion": "stretches Ge–O symmetrically"}, {"frequency_cm-1": 812, "symmetry": "A2g", "relative_intensity": null, "raman_active": false, "kinetic_energy": "O 86%", "motion": "stretches Ge–O antisymmetrically"}, {"frequency_cm-1": 826, "symmetry": "T2g", "relative_intensity": null, "raman_active": true, "kinetic_energy": "O 85%", "motion": "stretches Ge–O antisymmetrically"}]}, "ground_state": {"method": "r²SCAN", "program": "dft", "energy_above_hull_meV_per_atom": 0, "magnetic_order": "none"}, "notes_on_the_results": {"notes": ["The second strongest line, at 660 cm⁻¹, is 96% as strong as the strongest, so a small error could make them change places.", "The Born charges, as means over directions and each element's atoms, are 2.42 for Ca, 3.97 for Sc, 3.37 for Ge and −2.11 for O. A line's dipole needn't follow from the mean Born charges, since their principal values run from −2.98 to −1.63 for O. A flat surface's strongest phonon polariton, at which the permittivity is −1, lies at 776 cm⁻¹."]}, "run_times": {"this_property": ["r²SCAN DFPT Γ-point phonons, permittivity and Born charges with their ground state (80 atoms, 3×3×3 k-mesh, further k-points of its own for the field's response): 5.8 min on 16 vCPUs (AMD EPYC)."]}}